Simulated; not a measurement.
{"material": "amorphous Si₄₉Al₁₇B₁₇Ca₁₇ oxide", "nominal_atomic_percent": {"Al": 6.39, "B": 6.39, "Ca": 6.39, "O": 62.41, "Si": 18.42}, "how_its_cells_were_made": "The learned potential PET-MAD-S 1.6 cooled 6 melts of about 99 atoms (starting temperature 4000 to 4500 K) at 110 to 120 K/ps, with its pressure corrected to DFT's, to 45% of their starting temperature, and then to 300 K in a few ps. VASP, in r²SCAN+rVV10 without spin, then relaxed each glass's atoms and volume at 0 K. Springs kept the hot anions from pairing. So fast a quench leaves more disorder than a real glass has, and the composition may really crystallise or unmix.", "cell": "Number 6 of 6. One cell's values scatter about the glass's.", "atoms_in_the_cell": {"Al": 6, "B": 6, "Ca": 7, "O": 63, "Si": 19}, "structure": {"method": "A learned potential's quench, last relaxed in r²SCAN+rVV10 by our DFT code.", "cubic_cell_side_angstrom": 11.018, "positions_angstrom": {"Al": [[3.31, 0.51, 7.76], [3.22, 1.29, 2.94], [4.01, 10.2, 5.25], [7.37, 1.04, 9.46], [9.05, 10.78, 0.89], [10.5, 11.01, 9.69]], "B": [[0.02, 9.74, 1.65], [7.29, 3.53, 8.22], [1.27, 7.2, 8.6], [9.24, 2.62, 2.17], [10.82, 0.33, 6.94], [2.34, 3.71, 3.03]], "Ca": [[8.26, 4.17, 5.53], [8.95, 10.26, 4.41], [10.12, 5.03, 7.98], [0.48, 2.53, 0.68], [4.59, 2.41, 9.75], [0.31, 8.58, 6.32], [2.95, 6.88, 4.49]], "O": [[1.68, 8.73, 4.32], [10.26, 4.0, 10.25], [3.31, 10.64, 3.59], [8.83, 0.41, 10.17], [3.25, 10.54, 9.17], [6.71, 7.98, 6.64], [1.86, 2.46, 2.71], [3.22, 8.39, 2.27], [8.9, 7.17, 2.51], [0.02, 7.09, 8.24], [7.32, 0.4, 7.81], [3.27, 6.32, 0.92], [10.69, 10.19, 0.22], [4.08, 1.45, 1.37], [1.22, 6.32, 5.72], [3.81, 4.43, 8.44], [9.71, 3.87, 1.79], [5.46, 7.82, 0.76], [6.33, 4.46, 7.7], [6.41, 2.11, 5.87], [9.09, 8.35, 5.48], [10.78, 10.5, 8.05], [0.14, 6.18, 3.33], [7.63, 9.69, 0.86], [0.43, 1.5, 9.76], [7.99, 5.23, 0.08], [8.47, 2.56, 3.35], [6.11, 3.51, 3.86], [6.61, 5.81, 2.24], [4.65, 8.52, 8.21], [6.68, 8.38, 2.97], [3.24, 8.46, 10.56], [4.08, 1.94, 4.31], [2.61, 1.94, 8.45], [4.9, 1.25, 7.76], [6.46, 1.09, 2.47], [5.19, 10.13, 1.59], [1.13, 3.86, 8.47], [9.48, 1.55, 1.42], [4.3, 8.45, 5.5], [6.06, 0.86, 10.74], [7.41, 6.42, 4.63], [8.48, 3.44, 7.65], [10.44, 6.1, 0.77], [6.86, 2.75, 9.26], [6.93, 3.32, 1.39], [1.29, 10.39, 2.07], [5.2, 4.69, 0.24], [3.44, 4.15, 2.26], [2.71, 4.04, 10.69], [8.56, 6.06, 6.85], [10.53, 10.87, 5.74], [5.65, 10.7, 5.72], [9.86, 10.16, 2.39], [0.25, 8.31, 1.76], [4.46, 3.95, 5.91], [0.23, 1.67, 7.14], [10.42, 4.38, 5.27], [2.02, 8.34, 8.25], [2.02, 6.21, 9.27], [2.83, 10.76, 6.35], [1.9, 4.53, 4.0], [4.62, 6.32, 6.77]], "Si": [[1.04, 2.2, 8.43], [4.85, 4.8, 7.23], [9.57, 4.8, 0.39], [10.46, 6.99, 2.13], [0.52, 5.31, 4.69], [5.47, 0.64, 1.2], [8.03, 7.26, 5.99], [7.43, 6.93, 3.1], [6.69, 4.85, 0.95], [5.12, 7.89, 6.79], [3.31, 8.96, 9.03], [2.37, 4.68, 9.16], [6.12, 0.76, 6.82], [6.92, 2.59, 2.81], [3.67, 4.8, 0.81], [2.22, 9.48, 3.03], [6.35, 9.0, 1.49], [3.82, 7.83, 0.87], [5.18, 2.81, 5.02]]}}, "density": {"method": "The volume that VASP's r²SCAN+rVV10 gave after the learned potential's quench.", "known_error": "It was 4% from the measured density (root mean square) in 45 oxide glasses and dense films.", "g_per_cm3": 2.54}, "thermal_conductivity": {"method": "Calculated by the harmonic theory of Allen and Feldman, in r²SCAN+rVV10 without spin, by our plane-wave PAW DFT code. That relaxed the cell's atoms again at its volume, to 0.003 eV/Å, and found its force constants by perturbation theory, at 500 eV and Γ. They were interpolated to 4×4×4 wavevectors, with the long-ranged forces of the Born charges. A mode's diffusivity sums its couplings to the others by the heat flux, and we gave that sum's delta function a Gaussian's standard deviation of 1.5 meV, which is four spacings of the lower half of the modes. The modes have Bose–Einstein statistics, and the structure is frozen at every temperature. Anharmonicity, the long free paths of sound waves, any electrons' heat and a film's interfaces are left out.", "known_error": "It usually reads low, and it failed its check on films. For about 55 bulk oxide glasses at room temperature, it gave a median 0.8 of the measured value, and 0.65 to 1.1 for eight in ten. About a quarter of those were measured as diffusivities, which we multiplied by our own heat capacities. For 19 oxide and nitride films the median was 0.8 too, but that range was 0.5 to 1.6, and it predicted the changes between one laboratory's films no better than assuming none. In–Zn and In–Ga–Zn oxides read 0.45 to 0.75, and no oxide of Hf or Zr could be checked. Other temperatures are nearly unchecked, and the cold values can be much lower still, as Si₃N₄'s was at 100 K.", "at_300_k_w_per_m_k": 0.804, "along_x_y_and_z_at_300_k_w_per_m_k": [0.757, 0.87, 0.784], "by_temperature_w_per_m_k": {"100 K": 0.402, "150 K": 0.56, "200 K": 0.669, "250 K": 0.746, "300 K": 0.804, "400 K": 0.881, "500 K": 0.93, "600 K": 0.961}}, "dielectric_response": {"method": "Perturbation theory in r²SCAN+rVV10 by our DFT code, on a shifted 2×2×2 mesh, with the ions' part from the harmonic modes at Γ. One soft mode can dominate that part in a cell.", "known_error": "These weren't themselves checked against measurements. In 356 oxide cells both constants were a median 2% above those of a method in VASP, whose static constant erred by about 25% against measured oxides. That one was 1.6 to 1.8 times too high for five of nine films with much La or Zr, and only 0.4 to 0.6 of the four highest measured constants, those of Nb₂O₅, SrTa₂O₆, LaLuO₃ and a bismuth borate.", "electronic_dielectric_constant": 2.44, "static_dielectric_constant": 6.24, "mean_born_charges_e": {"Al": 2.68, "B": 2.21, "Ca": 2.35, "O": -1.68, "Si": 3.17}}, "run_times": ["r²SCAN+rVV10 relaxation, perturbation theory with a field and Allen–Feldman sums in our DFT code (101 atoms): 487 s on 16 vCPUs (AMD EPYC)."]}